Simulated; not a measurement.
{"formula": "CuSO4·5H2O", "space_group": "P-1", "property": "relaxed structure and ground state", "method": {"name": "LDA", "program": "dft", "in_general": "The crystal is relaxed with density functional theory in a plane-wave PAW code, using LDA, the local density approximation, with spin. DFT starts from a learned potential's guess (PET-MAD or PET-OMat) where that lies near the starting structure, and from the starting structure too where the guess goes far. A few collinear magnetic orders are tried wherever a moment survives, and the relaxation keeps the starting symmetry unless such an order lowers it. All this is at 0 K, for perfectly ordered crystals, without zero-point energy, spin–orbit coupling, a Hubbard U or long-range dispersion forces.", "caveats": ["Its PAW files were made for PBE, and in tests two programs' LDA formation energies typically differed by 0.01 eV per atom, and by 0.02 in oxides."]}, "values": {"volume_Å3_per_atom": 7.91, "density_g_per_cm3": 2.5, "formation_energy_eV_per_atom": -1.325, "band_gap_eV": 0.7, "least_direct_gap_eV": 0.7, "magnetic_order": "antiferromagnetic", "net_spin_moment_μB_per_formula_unit": 0.0, "largest_atomic_spin_moment_μB": 0.67}, "structure": {"cell": {"a": 5.837, "b": 5.872, "c": 10.429, "alpha": 77.19, "beta": 82.43, "gamma": 72.76}, "sites": [["Cu", "1a", 0, 0, 0], ["Cu", "1g", 0, 0.5, 0.5], ["H", "2i", 0.0873, 0.1905, 0.7073], ["H", "2i", 0.1355, 0.3092, 0.0889], ["H", "2i", 0.1562, 0.6377, 0.8812], ["H", "2i", 0.227, 0.794, 0.5068], ["H", "2i", 0.2338, 0.6081, 0.6493], ["H", "2i", 0.2998, 0.8836, 0.3071], ["H", "2i", 0.3446, 0.1751, 0.6209], ["H", "2i", 0.3356, 0.0947, 0.3733], ["H", "2i", 0.3264, 0.198, 0.8667], ["H", "2i", 0.4239, 0.8948, 0.8853], ["S", "2i", 0.39, 0.4998, 0.2177], ["O", "2i", 0.012, 0.7267, 0.9322], ["O", "2i", 0.131, 0.6993, 0.5755], ["O", "2i", 0.1635, 0.209, 0.6165], ["O", "2i", 0.2189, 0.7441, 0.1937], ["O", "2i", 0.2803, 0.0412, 0.8878], ["O", "2i", 0.3498, 0.3721, 0.3531], ["O", "2i", 0.3738, 0.3552, 0.121], ["O", "2i", 0.3707, 0.9133, 0.3817], ["O", "2i", 0.3601, 0.4698, 0.799]], "relaxed_in": "LDA", "starting_structure": "a calculated one from the Materials Project", "before_relaxation": {"space_group": "P-1", "cell": {"a": 5.971, "b": 6.057, "c": 10.837, "alpha": 77.61, "beta": 82.36, "gamma": 72.98}, "sites": [["Cu", "1a", 0, 0, 0], ["Cu", "1g", 0, 0.5, 0.5], ["H", "2i", 0.0646, 0.2029, 0.7028], ["H", "2i", 0.1204, 0.3038, 0.0991], ["H", "2i", 0.1644, 0.6391, 0.8808], ["H", "2i", 0.2358, 0.7827, 0.5094], ["H", "2i", 0.2543, 0.6005, 0.6419], ["H", "2i", 0.3062, 0.9056, 0.3048], ["H", "2i", 0.3226, 0.1673, 0.6273], ["H", "2i", 0.3368, 0.1042, 0.3695], ["H", "2i", 0.3431, 0.1832, 0.8766], ["H", "2i", 0.4307, 0.8949, 0.8927], ["S", "2i", 0.3771, 0.5081, 0.215], ["O", "2i", 0.0192, 0.7419, 0.9169], ["O", "2i", 0.1484, 0.6884, 0.5745], ["O", "2i", 0.1497, 0.2063, 0.6179], ["O", "2i", 0.2046, 0.7436, 0.1898], ["O", "2i", 0.2965, 0.0344, 0.9039], ["O", "2i", 0.3361, 0.3913, 0.3482], ["O", "2i", 0.3619, 0.3593, 0.1246], ["O", "2i", 0.3739, 0.93, 0.3772], ["O", "2i", 0.3785, 0.4588, 0.8023]]}}, "measured": ["Measured at an unlisted temperature: a = 5.986 Å, b = 6.141 Å, c = 10.736 Å, α = 77.33°, β = 82.27° and γ = 72.57° (Bacon and Titterton, Zeitschrift für Kristallographie, 1975; COD 9008253). The relaxed volume is 9.4% smaller. In the measured cell, the relaxed fractional coordinates put every atom within 0.23 Å of its measured place."], "notes_on_the_results": {"notes": ["Relaxed CuSO₄·5H₂O: space group P-1, 42 atoms in the primitive cell, 7.91 Å³ per atom, 2.50 g/cm³", "Neighbours: Cu1 and Cu2 have 6 O (4 at 1.87 to 1.93 and 2 at 2.42 to 2.48 Å). H1 and H6 have 1 O at 0.99 to 1.00 Å, and face 1 O at 1.76 to 1.92 Å (O–H···O 143 to 163°). H2, H3, H4, H5, H7, H8, H9 and H10 have 1 O at 0.99 to 1.02 Å, and face 1 O at 1.58 to 1.74 Å (O–H···O 165 to 178°). S has 4 O (1 at 1.47, 2 at 1.48 and 1 at 1.50 Å). O1, O2, O3 and O5 have 2 H at 0.99 to 1.02 Å (109 to 113° apart) and 1 Cu at 1.87 to 1.93 Å. O4 and O6 have 1 S at 1.47 to 1.48 Å and 1 Cu at 2.42 to 2.48 Å (S–O–Cu 125 to 134°). O7 and O9 have 1 S at 1.48 to 1.50 Å. O8 has 2 H at 1.00 and 1.01 Å (108° apart).", "The strongest bonds, judged by their lengths, form chains and separate H₂O groups, and the shortest contact between those is H–O at 1.58 Å. That joins two of one kind of part, and not parts of different kinds. Between atoms other than H it is O–O at 2.59 Å.", "DFT ends in this structure both from the starting structure and from a learned potential's guess.", "Formation energy: −1.325 eV per atom, from fcc Cu (space group Fm-3m), H₂ molecules, orthorhombic S₈ (space group Fddd) and O₂ molecules.", "Magnetism: antiferromagnetic, with no net moment. Spins are opposed in all of the Cu1–Cu2 pairs at 5.39 Å and in all of the Cu1–Cu1 pairs at 5.84 Å. The spins form alternating (1 1 −1) layers, 3.9 Å apart. The moments within atomic spheres, whose radii are about 0.4 of each atom's shortest bond and so grow with it, are Cu1 ±0.67, Cu2 ±0.64, O1 ±0.03, O2 ±0.04, O3 ±0.03, O5 ±0.03 μB.", "This is the lowest state found from 13 collinear starts. On the structure relaxed from parallel spins, rougher runs with fewer k-points give the states these energies in meV per Cu, by the share of pairs that are opposed: this order (all of Cu1–Cu2 at 5.39 Å, all of Cu1–Cu1 at 5.84 Å and all at 5.87 Å), −1.5; half of Cu1–Cu2 at 5.39 Å, all of Cu1–Cu1 at 5.84 Å and all at 5.87 Å, −1.4; none of Cu1–Cu2 at 5.39 Å, all of Cu1–Cu1 at 5.84 Å and all at 5.87 Å, −1.4; parallel, 0. With the full k-points, and relaxed only where that promised a gain, this state lies 1.4 meV per Cu below parallel spins. Relaxing this order promised next to no gain, so its structure is the one to which the parallel start relaxed. The list leaves out further states, from −1.3 up.", "Band gap (LDA): 0.70 eV, direct. That is in the zone of the magnetic cell, which is twice as large as the crystal's primitive cell and folds its bands."]}, "run_times": {"this_calculation": ["The learned potential PET-MAD, first guess at the structure, which DFT may not use (42 atoms): 33 s on 4 vCPUs (AMD EPYC).", "LDA single point, 21 runs: from 5 s (42 atoms, 40 k-points, light settings) to 58 s (84 atoms, 20 k-points, spin-polarised, light settings) on 16 vCPUs, summing to 5.2 min.", "LDA relaxation, 6 runs (spin-polarised): from 12 s (42 atoms, 32 k-points, 8 steps) to 3.1 min (84 atoms, 72 k-points, 2 steps) on 16 vCPUs, summing to 5.5 min.", "LDA single point with band energies, 2 runs (84 atoms, 72 k-points, spin-polarised): 2.2 min (bands at 15 k-points) and 7.4 min (bands at 102 k-points) on 16 vCPUs (AMD EPYC).", "Together these used 5.5 vCPU-hours."]}}